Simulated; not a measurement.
{"formula": "Sr2HfO4", "space_group": "P4_2/ncm", "property": "lattice thermal conductivity", "of": {"temperature_K": 600}, "method": {"name": "the phonons' Boltzmann equation with three-phonon, four-phonon and isotope scattering, and wave-like tunnelling between branches, on forces from r²SCAN", "program": "The DFT code, phono3py 4.13 and FourPhonon 1.3, with our own scripts for the force constants", "known_error": "In our tests near 300 K, some in PBEsol, crystals that were too anharmonic for this method or had imaginary modes came out at 0.3 to 4 times the measured value."}, "notes": ["The crystal is taken as perfectly ordered, and any mixing of its elements on one kind of site, as in a solid solution, would usually lower the conductivity, and greatly if their masses differ widely.", "An element's sites are numbered in the order in which the structure lists them.", "Wavevectors q are in the reciprocal axes of the conventional cell.", "The values leave out spin–orbit coupling.", "The remaining notes are on the crystal's structure and ground state.", "The gap in r²SCAN is typically 20 to 30% too narrow, by our tests."], "caution": "Some of these results are doubtful; see the notes after them.", "structure": {"origin_choice": 2, "cell": {"a": 5.821, "c": 12.575}, "sites": [["Sr", "8i", 0.0139, 0.0139, 0.1483], ["Hf", "4c", 0, 0, 0.5], ["O", "4a", 0.75, 0.25, 0], ["O", "4e", 0.25, 0.25, 0.4736], ["O", "8i", 0.0444, 0.0444, 0.6636]], "relaxed_in": "r²SCAN", "starting_structure": "a calculated one from the Materials Project"}, "values": {"conductivity_W_per_m_K": null}, "ground_state": {"method": "r²SCAN", "program": "dft", "energy_above_hull_meV_per_atom": 11, "magnetic_order": "none"}, "notes_on_the_results": {"notes": ["The conductivity isn't settled, since at 600 K the calculated widths of its phonons are on average 10.7% of their frequencies, and we trust this perturbation theory only up to 8%. The fitted force constants give no imaginary phonon.", "The solution itself came to 1.55 W/(m K), as a mean over directions. That and the figures below may be far off, and count as no values. In our tests, crystals that were too anharmonic mostly came out at 0.4 to 0.9 times their measured conductivities, but CuI at 4 times. The force constants were fitted to the forces in 50 randomly displaced supercells, with Born charges found by perturbation theory with r²SCAN.", "By direction, the solution came to 1.76 W/(m K) in the plane of a and b, and 1.14 along c.", "The heat capacity is 2.59 MJ/(m³ K). In displacements as large as classical thermal motion's, the cubic forces are 21% of the harmonic ones. The strongest bonds set that figure, which says little of a loosely held atom. Over all the modes, most of which carry little heat, the phonons' widths are on average 10.7% of their frequencies. Four-phonon collisions make 18% of the scattering of those that carry the heat.", "Half of the heat is carried by phonons below 60 cm⁻¹, and nine tenths below 407, in a spectrum that reaches 820 and whose widest gap runs from 413 to 460. Half is carried by free paths of over 2.1 nm, in modes that hold 1.7% of the heat capacity. Half is carried by phonons that are faster than 2.7 km/s, and half by those that live longer than 1.1 ps. These medians follow whichever modes still carry the heat, so more scattering can raise them.", "By frequency, in steps of 100 cm⁻¹ from zero, the shares of the heat are 61, 14, 9, 6, 1 and 4%, with 5% above 600. By branch, counted from the lowest at each wavevector, the first 6 carry 15, 22, 13, 3, 4 and 1%, and the other 78 together 41%.", "These are the 8 modes with the largest shares of the heat on this mesh of 243 wavevectors, each with its number of equivalent wavevectors, its frequency, speed and lifetime, and their joint share: branch 1 at q = (1/9, 0, 0), ×4, 19 cm⁻¹, 3.0 km/s, 22 ps, 6.2%; branch 2 at q = (1/9, 0, 0), ×4, 24 cm⁻¹, 3.7 km/s, 13 ps, 5.5%; branch 3 at q = (1/9, 1/9, 0), ×4, 53 cm⁻¹, 5.3 km/s, 5.7 ps, 4.5%; branch 3 at q = (1/9, 0, 0), ×4, 34 cm⁻¹, 4.9 km/s, 5.2 ps, 3.9%; branch 2 at q = (1/9, 1/9, 0), ×4, 28 cm⁻¹, 3.0 km/s, 14 ps, 3.5%; branch 2 at q = (1/9, 0, 1/3), ×8, 36 cm⁻¹, 3.2 km/s, 3.9 ps, 2.9%; branch 2 at q = (2/9, 1/9, 0), ×8, 43 cm⁻¹, 2.8 km/s, 7.2 ps, 2.7%; branch 1 at q = (1/9, 0, 1/3), ×8, 31 cm⁻¹, 2.7 km/s, 3.4 ps, 1.8%. The modes nearest Γ also stand for the longer waves that the mesh misses, so their shares, and those of the lowest frequencies, depend on the mesh. The four-phonon rates are sampled at random, so the lifetime and share of a mode that is scattered mostly that way can be far off.", "It would be 14% higher without four-phonon scattering, the same with one isotope of each element, and 1% lower by relaxation times, which treat every collision as resisting the flow. Tunnelling between modes gives 48% of it, or 0.75 W/(m K), which is left out of the shares of the heat above. Our own correction for the longest sound waves, which phono3py's mesh samples poorly, gives 6% of the conductivity. In grains of 100 nm, whose walls scatter every phonon, it is 1.46 W/(m K), or 94% as much. Of the heat in those grains, tunnelling aside, half is carried below 73 cm⁻¹ and nine tenths below 494, and the lowest three branches carry 44%. With the bulk crystal's tunnelling, the conductivity within such a grain is 1.63 W/(m K) along a, 1.63 along b and 1.12 along c. Tunnelling isn't calculated again for the mean values without four-phonon scattering, with one isotope of each element and in grains, but is held at 0.75 W/(m K).", "By the fitted force constants, the lowest optical mode at Γ is 47 cm⁻¹, moving the atoms mostly perpendicular to c, with 88% of its kinetic energy on O (47% on O1 and 40% on O2) and 12% on Sr; and the lowest mode of the waves that double the cell, at Z, is 36 cm⁻¹, moving the atoms mostly perpendicular to c, with 37% of its kinetic energy on Sr, 35% on Hf and 28% on O (13% on O1 and 11% on O2). Under 40 cm⁻¹ the fit can be off by tens of cm⁻¹, and can hide a weak instability.", "At 600 K its phonons are strongly damped. Heat then also shifts their frequencies, which is left out, and can change the value by a third or more.", "A separate calculation of its harmonic spectrum, by frozen waves, found no imaginary mode at its own wavevectors."]}, "run_times": {"this_property": ["Drawing of randomly displaced supercells: 2 s on 4 vCPUs (AMD EPYC).", "r²SCAN single point, 48 runs: from 11 s (84 atoms, 3 k-points) to 61 s (140 atoms, 6 k-points) on 16 vCPUs (AMD EPYC), summing to 23 min.", "r²SCAN single point, 6 runs (84 atoms, 2 k-points): 26 to 32 s each on 4 vCPUs (AMD EPYC), summing to 3.0 min.", "r²SCAN DFPT permittivity and Born charges with their ground state (28 atoms, 32 k-points, further k-points of its own for the field's response): 34 s on 16 vCPUs (AMD EPYC).", "phono3py and FourPhonon, phonon Boltzmann transport with three-phonon scattering and randomly sampled four-phonon processes, after a fit of force constants to given forces (28 atoms, 243 three-phonon q-points): 7.7 min on 16 vCPUs (Intel Xeon).", "Together these used 8.4 vCPU-hours."]}}